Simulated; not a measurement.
{"formula": "InVI2F", "space_group": "P4/mmm", "property": "refractive index and optical absorption", "method": {"name": "r²SCAN+U+rVV10 by independent particles, moved to HSE06's gap, without excitons, local fields, phonons or spin–orbit coupling", "program": "dft", "known_error": "We have no test on magnets, and in our tests on 54 other crystals with direct gaps over 1.2 eV, it missed the refractive index measured below the gap by 3% on average."}, "notes": ["In a magnet one shift for all transitions is crude, and those within an ion's own shell, which colour many such crystals, are missing. If p, d or f levels of I form a band edge, spin–orbit coupling mixes them, which can brighten a weak or forbidden transition, though not one that parity forbids, and can shrink the spread between polarisations.", "Spin–orbit coupling, which is left out, narrows the band gap by an estimated 0.08 eV, and may move the onsets by as much.", "HSE06 can hold up moments and open a false gap in a compound that is really a metal, as many with one d electron or a mixed valence are.", "The onsets share the error of HSE06's gap. In our tests on 44 magnetic insulators of 3d metals, HSE06 missed the measured gap, mostly an edge of absorption, by 0.7 eV on average, and was usually too wide.", "The remaining notes are on the crystal's structure and ground state.", "In our tests on five chlorides and bromides, the gap in r²SCAN with a U was up to 1.5 eV too narrow. We have tested no fluoride, whose gap may be several eV too narrow.", "r²SCAN+U+rVV10 can choose the wrong magnetic order, or give one to a crystal that really has none."], "caution": "Some of these results are doubtful; see the notes after them.", "structure": {"cell": {"a": 5.788, "c": 4.067}, "sites": [["In", "1a", 0, 0, 0], ["V", "1d", 0.5, 0.5, 0.5], ["I", "2e", 0, 0.5, 0.5], ["F", "1c", 0.5, 0.5, 0]], "relaxed_in": "r²SCAN+U+rVV10 (U = 1 eV on V)", "starting_structure": "a calculated one from the Alexandria database"}, "values": {"refractive_index_at_long_wavelengths": 2.5, "electronic_permittivity": 6.27, "refractive_index_at_589_nm": 2.81, "refractive_index_at_589_nm_by_polarisation": {"across c": 2.84, "along c": 2.75}, "birefringence_at_long_wavelengths": 0.122, "birefringence_at_589_nm": 0.089, "abbe_number": null, "onset_of_direct_absorption_at_1_per_μm_eV": 1.98, "onset_above_band_gap_eV": 1.07, "onset_of_direct_absorption_at_10_per_μm_eV": 2.85, "direct_absorption_at_589_nm_per_μm": 1.3, "efficiency_of_an_ideal_solar_cell_0.5_μm_thick_by_direct_absorption_percent": 9.0}, "ground_state": {"method": "r²SCAN+U+rVV10", "program": "dft", "energy_above_hull_meV_per_atom": 131, "magnetic_order": "antiferromagnetic"}, "notes_on_the_results": {"notes": ["Every transition is moved up by 0.25 eV, which makes the least direct gap 0.91 eV, as in HSE06. That is also its band gap.", "The transition across r²SCAN+U+rVV10's least direct gap is forbidden or nearly so: its Kane energy 2|p|²/m is under 0.01 eV. The first transition at that point whose mean Kane energy is 1 eV or more lies 0.91 eV higher.", "Direct absorption that is under 1 per μm, but can still matter in a thick piece, begins at the least direct gap of 0.91 eV.", "Some polarisation reaches 1 per μm at 1.85 eV, and at 2.42 eV all of them do, a spread of 0.57 eV. By axis, it is first reached at 2.42 eV across c and 1.85 eV along c.", "Up to 8 eV, the mean ε₂, smoothed by 0.1 eV, has a peak of 9.2 at 5.0 eV.", "Light of 589 nm lies above the direct gap, so the index there is the real part of a complex one, which we haven't tested and which can change fast with the wavelength. The mean index rises by 0.2918 from 656 to 486 nm, for an Abbe number of 6.2, which doesn't count, since the crystal absorbs at or near those wavelengths.", "Sunlight (AM1.5G) offers 52.1 mA/cm² above the band gap of 0.91 eV, of which a film 500 nm thick on a mirror, with no reflection at its front, absorbs 16.3. With only the radiative loss of a perfect absorber with that gap, a film's efficiency would be 9.0%."]}, "run_times": {"this_property": ["HSE06 single point with band energies, 2 runs (10 atoms, 3×3×3 k-mesh, bands at 4 k-points, spin-polarised): 33 to 51 s each on 16 vCPUs (Intel Xeon).", "PBEsol+U single point, 2 runs (10 atoms, 2×2×2 k-mesh, spin-polarised): 9 to 10 s each on 4 vCPUs (Intel Xeon).", "PBEsol+U search for the lowest filling of the orbitals (10 atoms, 2×2×2 k-mesh, spin-polarised, light settings): 27 s on 4 vCPUs (Intel Xeon).", "r²SCAN+U+rVV10 single point with independent-particle optics (10 atoms, 192 k-points, 48-point k-mesh for the optics, 127 bands, k·p interpolation between the k-points, spin-polarised): 73 s on 16 vCPUs (Intel Xeon).", "r²SCAN+U+rVV10 single point with independent-particle optics (10 atoms, 192 k-points, 1 k-point for the optics, 26 empty bands, spin-polarised): 35 s on 16 vCPUs (Intel Xeon).", "Together these used 54 vCPU-minutes."]}}